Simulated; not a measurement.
{"formula": "Ru2FeGa", "space_group": "P4/mmm", "property": "magnetic ground state among collinear orders", "method": {"name": "r²SCAN", "program": "dft", "known_error": "On metals of V to Ni other than oxides and halides in our tests, it told rightly whether a magnet has a net moment or is an antiferromagnet in 82 of 96, made strong magnets' net moments 14% too large on average, and gave moments to 13 of 22 that have no magnetic order. Its competing phases and elements may have used any of our builds. Put on one zero, their energies agreed within 0.13 meV per atom in nine of ten, but about one magnetic run in fifty ended in another state."}, "notes": ["The moments are spins alone, and a site's is that within a sphere whose radius is about 0.4 of its atom's shortest bond.", "r²SCAN puts the magnetic metals Cr, Fe and Co too low in energy beside many of their compounds, so one that has been made can seem unstable, most of all where that element is among its competing phases.", "Plain r²SCAN's moments in the antiferromagnetic metals that we tested were about right where the measured ones are large, but 1 to 2 μB too high where those are about 2 μB or less. Plain r²SCAN also gives moments, small or large, to many metals that have no magnetic order."], "caution": "Some of these results are doubtful; see the notes after them.", "structure": {"cell": {"a": 4.2, "c": 2.984}, "sites": [["Ru", "2e", 0, 0.5, 0.5], ["Fe", "1a", 0, 0, 0], ["Ga", "1c", 0.5, 0.5, 0]], "relaxed_in": "r²SCAN", "starting_structure": "a calculated one from the Alexandria database"}, "values": {"magnetic_order": "antiferromagnetic", "kind_of_order_is_decided_in_this_method": true, "net_moment_μB_per_formula_unit": 0.0, "site_moments_μB": {"Ru": [0.24, -0.24, 0.0], "Fe": [3.02, -3.02]}, "list_of_orders": [{"order": "the ground state's order (spins opposed in half of the Fe–Fe pairs at 3.00 Å and none at 4.19 Å)", "energy_meV_per_magnetic_atom": -49}, {"order": "spins opposed in half of the Fe–Fe pairs at 3.00 Å and half at 4.19 Å", "energy_meV_per_magnetic_atom": -48}, {"order": "spins opposed in none of the Fe–Fe pairs at 3.00 Å and half at 4.19 Å", "energy_meV_per_magnetic_atom": -46}, {"order": "spins opposed in none of the Fe–Fe pairs at 3.00 Å and all at 4.19 Å", "energy_meV_per_magnetic_atom": -15.0}, {"order": "spins opposed in all of the Fe–Fe pairs at 3.00 Å and half at 4.19 Å", "energy_meV_per_magnetic_atom": -2.0}, {"order": "parallel spins", "energy_meV_per_magnetic_atom": 0}]}, "ground_state": {"method": "r²SCAN", "program": "dft", "energy_above_hull_meV_per_atom": 32}, "notes_on_the_results": {"notes": ["By their coarse meshes of k-points, the list's energies can be several meV off.", "The crystal lies 32 meV per atom above another structure of this formula, one from the Materials Project in space group Fm-3m.", "Spins are opposed in half of the Fe–Fe pairs at 2.98 Å and in none at 4.20 Å. The spins form (001) layers 3.0 Å apart, two up and two down.", "This is the lowest state found from ten collinear starts. The list's distances and energies, per Fe, are from rougher runs with fewer k-points, on the structure relaxed from parallel spins. With the two compared states relaxed and with the full k-points, this state lies 46 meV per Fe below parallel spins. The list leaves out further states, from +0.3 up."]}}